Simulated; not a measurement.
{"material": "amorphous SiO₂/largely crystalline HfO₂ with an oxide layer of 75% Pa and 25% B", "family": "dipole layers between amorphous silica and largely crystalline hafnia", "design": {"dopant": "B", "codopant": "Pa", "share": 75}, "added_cations_1e14_per_cm2": {"B": 1.81, "Pa": 5.44}, "method": "Learned potentials made this structure. NEP89 quenched the two films, and PET-MAD relaxed them, and then, with every mass set to 25 u, melted the middle of the stack at 5000 K, held it at 3200 K for 4.5 ps, cooled it to 1400 K in 9 ps and then to 100 K, and relaxed it. r²SCAN at 500 eV (PAW, Γ point, dipole correction) then relaxed it for up to 12 steps, towards 0.12 eV/Å. Atoms tagged 0 stayed where the potentials put them, and those tagged 2 moved as one body. The undoped stacks' and crystalline oxides' values were calculated beforehand in the DFT code, with the same PAW files. A threshold shift is the vacuum step of a blank, which is the same stack with a layer of HfO₂, less this stack's.", "check_against_measurements": "This method missed its check: for six elements, differences between mean shifts were 0.32 V off, where 0.25 was allowed and predicting no change gives 0.44. That supports a large change's direction, and not its size. The other quantities are unchecked. No measured shift was compared for B. No measured shift was compared for Pa.", "limits": "There is no silicon channel, gate metal or fixed charge, and the layer was put at the interface by hand. The potentials have no explicit long-range electrostatics. PET-MAD's energies favour large dipoles more than r²SCAN's do, so it probably exaggerates differences between layers. The slab's free faces can set its gap. The melt's height is fixed by an assumed volume for each oxide, which the added thickness mostly repeats.", "note": "This is one small glass. Its step scatters from glass to glass by 0.6 to 1.2 V, depending on the layer, so only the mean of many is a prediction. A state's shares are as the DFT code divides it among the atoms, and another division would give other shares.", "zero_of_the_shifts": "The blank only adds HfO₂ to HfO₂, which should shift nothing, yet its vacuum step lies 0.26 ± 0.05 V from that of the stack with no layer, for an unknown cause. So the zero of these shifts is unsure by about that much, and those from the blank were mostly more negative than the measured ones. This layer's mean shift is negative from the blank and positive from the stack with no layer, so the calculation doesn't show which way it moves a threshold.", "threshold_shift_of_all_cells_V": {"mean": -0.244, "standard_error": 0.064, "cells": 126, "mean_from_the_stack_with_no_layer": 0.022}, "r2SCAN": {"vacuum_step_hafnia_less_silica_eV": -0.996, "slab_gap_eV": 2.655, "highest_filled_state_shares": {"O": 0.96, "Si": 0.0, "Hf": 0.04, "Pa": 0.0, "B": 0.0}, "lowest_empty_state_shares": {"O": 0.09, "Si": 0.0, "Hf": 0.01, "Pa": 0.9, "B": 0.0}, "threshold_shift_V": 0.449, "largest_force_left_eV_per_angstrom": 0.305, "dopants": {"B": {"effective_coordination_number": 2.95, "oxygen_bond_angstrom": 1.377, "share_of_its_oxygens_on_Si": 0.0, "share_of_its_oxygens_on_Hf": 0.83}, "Pa": {"effective_coordination_number": 5.58, "oxygen_bond_angstrom": 2.203, "share_of_its_oxygens_on_Si": 0.34, "share_of_its_oxygens_on_Hf": 0.69}}, "Si_O_Si_bridges": 39, "oxygens_on_one_Si": 18, "O_O_bonds": 0}, "structure_from_the_learned_potentials": {"cell_angstrom": [10.5, 10.5, 29.0], "elements": "O O Si Si O O O O O Si O O O Si Si Si O O Si O Si O O Si O Si O Si O O O O O O O Si Si O Si O Si Si Si O O O Si Si O Si O O O O Si O O Si O O O O O O Si O O O O O Si O Hf O O O O Hf Hf Hf O O O O O Hf O Hf O Hf O O O O Hf Hf O O Hf O O O Hf Hf Hf O O O O Hf O O Hf O O Hf Hf O O O O O O O O Hf O Hf O O O O Hf O O O Hf Hf O Hf O O Hf O O Pa Pa O Pa O O O O O O O O B O O Pa O O B Pa O O O Pa O", "tags": "01011100010100111110101100111011011000000010000101000001101110110101001122121222111121212111222212121112122211222112112212211112111212212221121211111111111111111111111111", "positions_angstrom": [[4.548, 9.423, 6.051], [9.841, 3.404, 9.124], [1.286, 8.733, 8.66], [0.213, 2.08, 9.577], [1.363, 6.866, 20.267], [5.9, 3.631, 15.402], [8.358, 1.677, 8.222], [8.595, 7.397, 7.515], [8.01, 4.345, 7.327], [4.344, 6.859, 9.968], [7.079, 8.586, 5.562], [9.919, 0.726, 9.992], [4.397, 6.359, 8.438], [4.321, 5.8, 6.942], [3.257, 0.664, 12.071], [10.427, 10.351, 19.398], [5.206, 5.835, 10.849], [8.182, 3.108, 18.19], [9.396, 5.798, 11.504], [0.946, 1.65, 8.204], [9.339, 7.352, 9.007], [2.76, 8.645, 7.973], [5.892, 1.404, 9.442], [4.867, 4.484, 11.663], [8.089, 6.135, 5.336], [7.242, 4.876, 5.982], [4.353, 9.993, 12.182], [4.38, 2.047, 9.599], [3.394, 1.139, 10.512], [6.336, 0.711, 5.08], [4.985, 8.333, 10.204], [2.775, 6.778, 10.426], [6.229, 2.314, 7.119], [0.859, 2.994, 13.551], [3.661, 4.878, 12.731], [0.662, 1.818, 6.593], [0.393, 9.435, 5.986], [3.767, 2.085, 8.053], [6.037, 2.273, 5.521], [2.039, 2.406, 6.017], [8.977, 3.139, 7.791], [6.831, 1.205, 8.12], [1.612, 7.625, 11.147], [0.237, 0.528, 5.687], [6.647, 10.227, 7.499], [4.456, 2.57, 5.38], [3.451, 2.866, 6.636], [5.535, 9.081, 11.56], [1.895, 8.942, 5.544], [10.466, 2.864, 12.212], [9.952, 2.892, 6.508], [6.951, 3.549, 5.01], [3.434, 4.455, 6.918], [9.718, 8.455, 5.392], [8.378, 7.651, 5.928], [4.484, 3.423, 10.47], [0.96, 2.545, 10.924], [3.227, 8.516, 6.399], [6.901, 9.938, 11.308], [9.774, 4.262, 11.81], [0.262, 6.799, 11.676], [3.613, 6.975, 6.071], [3.568, 1.687, 13.335], [6.15, 4.072, 12.547], [6.135, 9.835, 6.001], [8.95, 6.061, 9.941], [0.512, 7.299, 8.837], [2.889, 4.056, 17.73], [0.296, 9.447, 7.599], [5.799, 5.492, 6.376], [3.677, 5.431, 14.262], [1.411, 9.039, 10.271], [1.47, 0.153, 22.46], [5.305, 8.907, 21.981], [3.981, 3.821, 20.531], [0.102, 0.157, 23.933], [0.058, 5.824, 17.895], [9.307, 1.902, 23.561], [1.47, 7.153, 22.459], [9.307, 8.901, 23.563], [9.39, 1.622, 12.388], [9.356, 3.785, 20.398], [3.218, 1.645, 19.271], [5.294, 3.865, 18.282], [5.35, 7.156, 23.939], [4.453, 3.04, 16.586], [8.162, 0.152, 23.989], [5.048, 2.254, 19.688], [2.582, 1.903, 22.177], [7.096, 4.863, 18.823], [1.396, 4.003, 19.844], [2.49, 6.547, 17.84], [0.103, 7.156, 23.934], [8.162, 3.653, 23.988], [4.055, 8.901, 23.564], [6.719, 7.153, 22.465], [5.613, 6.407, 19.189], [0.055, 5.409, 21.976], [6.003, 8.243, 14.622], [7.83, 1.903, 22.177], [8.004, 0.894, 16.789], [6.656, 0.873, 19.747], [8.751, 10.047, 15.424], [1.47, 3.653, 22.46], [10.277, 5.443, 19.903], [8.162, 7.152, 23.99], [5.351, 0.155, 23.938], [7.831, 5.404, 22.176], [1.404, 10.229, 20.139], [2.005, 8.481, 19.038], [7.833, 8.902, 22.177], [5.351, 3.655, 23.94], [4.054, 5.402, 23.566], [10.491, 8.943, 18.571], [7.711, 8.912, 16.964], [4.055, 1.902, 23.566], [1.554, 5.281, 16.468], [6.765, 3.451, 20.36], [0.056, 8.907, 21.977], [5.304, 5.408, 21.982], [7.618, 7.104, 15.079], [0.102, 3.654, 23.932], [2.91, 3.654, 23.988], [8.344, 6.128, 12.673], [3.203, 4.234, 15.285], [8.505, 2.107, 19.977], [2.7, 1.8, 16.444], [6.72, 0.152, 22.466], [7.609, 5.424, 16.978], [8.478, 6.277, 19.352], [9.812, 9.312, 13.477], [2.91, 0.152, 23.988], [1.711, 2.476, 18.388], [0.055, 1.908, 21.975], [2.584, 8.903, 22.173], [2.291, 9.542, 15.145], [9.306, 5.403, 23.562], [6.718, 3.653, 22.465], [5.304, 1.908, 21.982], [9.209, 2.595, 16.474], [5.095, 6.168, 14.595], [2.909, 7.153, 23.987], [6.532, 10.406, 17.943], [2.582, 5.403, 22.175], [3.826, 7.756, 19.791], [0.83, 7.941, 14.229], [1.787, 1.331, 14.525], [0.532, 3.454, 16.792], [3.375, 5.384, 19.519], [7.145, 9.851, 14.351], [1.724, 0.303, 12.56], [2.466, 6.457, 14.787], [8.994, 8.636, 9.953], [4.564, 9.053, 15.812], [10.143, 8.64, 15.959], [2.131, 8.097, 12.603], [5.248, 1.363, 17.57], [3.26, 9.28, 16.153], [8.634, 3.624, 14.928], [10.498, 6.19, 15.378], [8.946, 7.073, 17.007], [10.473, 1.334, 18.558], [2.811, 9.267, 17.44], [5.113, 7.72, 19.268], [7.162, 4.959, 14.252], [5.794, 7.988, 12.713], [5.732, 8.819, 18.833], [10.182, 1.068, 15.39], [8.998, 10.172, 11.491], [9.081, 0.151, 20.206]]}, "structure_after_r2SCAN": {"cell_angstrom": [10.5, 10.5, 29.0], "elements": "O O Si Si O O O O O Si O O O Si Si Si O O Si O Si O O Si O Si O Si O O O O O O O Si Si O Si O Si Si Si O O O Si Si O Si O O O O Si O O Si O O O O O O Si O O O O O Si O Hf O O O O Hf Hf Hf O O O O O Hf O Hf O Hf O O O O Hf Hf O O Hf O O O Hf Hf Hf O O O O Hf O O Hf O O Hf Hf O O O O O O O O Hf O Hf O O O O Hf O O O Hf Hf O Hf O O Hf O O Pa Pa O Pa O O O O O O O O B O O Pa O O B Pa O O O Pa O", "tags": "01011100010100111110101100111011011000000010000101000001101110110101001122121222111121212111222212121112122211222112112212211112111212212221121211111111111111111111111111", "positions_angstrom": [[4.548, 9.423, 6.051], [9.83, 3.38, 9.137], [1.286, 8.733, 8.66], [0.179, 2.036, 9.566], [2.064, 6.979, 20.005], [6.46, 3.592, 15.124], [8.358, 1.677, 8.222], [8.595, 7.397, 7.515], [8.01, 4.345, 7.327], [4.458, 6.86, 9.947], [7.079, 8.586, 5.562], [9.888, 0.697, 10.036], [4.397, 6.359, 8.438], [4.321, 5.8, 6.942], [3.519, 0.777, 12.101], [11.109, 10.469, 19.128], [5.479, 5.877, 10.696], [8.68, 3.012, 17.901], [9.555, 5.751, 11.354], [0.946, 1.65, 8.204], [9.354, 7.314, 8.983], [2.76, 8.645, 7.973], [5.902, 1.398, 9.438], [5.162, 4.519, 11.508], [8.089, 6.135, 5.336], [7.242, 4.876, 5.982], [4.61, 10.118, 12.186], [4.413, 2.074, 9.575], [3.445, 1.179, 10.524], [6.336, 0.711, 5.08], [5.02, 8.355, 10.246], [2.894, 6.676, 10.362], [6.229, 2.314, 7.119], [1.129, 3.153, 13.384], [4.07, 5.044, 12.636], [0.662, 1.818, 6.593], [0.393, 9.435, 5.986], [3.767, 2.085, 8.053], [6.037, 2.273, 5.521], [2.039, 2.406, 6.017], [8.977, 3.139, 7.791], [6.831, 1.205, 8.12], [1.725, 7.525, 11.052], [0.237, 0.528, 5.687], [6.647, 10.227, 7.499], [4.456, 2.57, 5.38], [3.451, 2.866, 6.636], [5.68, 9.116, 11.535], [1.895, 8.942, 5.544], [10.568, 2.832, 12.208], [9.952, 2.892, 6.508], [6.951, 3.549, 5.01], [3.434, 4.455, 6.918], [9.718, 8.455, 5.392], [8.378, 7.651, 5.928], [4.589, 3.48, 10.385], [0.982, 2.511, 10.88], [3.227, 8.516, 6.399], [7.02, 9.953, 11.137], [9.762, 4.21, 11.861], [0.439, 6.639, 11.516], [3.613, 6.975, 6.071], [3.929, 1.999, 13.127], [6.48, 4.064, 12.315], [6.135, 9.835, 6.001], [9.042, 5.941, 9.813], [0.512, 7.299, 8.837], [3.482, 4.295, 17.607], [0.296, 9.447, 7.599], [5.799, 5.492, 6.376], [4.257, 5.608, 14.137], [1.475, 8.99, 10.268], [2.049, 0.247, 22.153], [5.884, 9.001, 21.673], [4.579, 3.861, 20.301], [0.68, 0.251, 23.625], [0.686, 5.793, 17.61], [9.886, 1.997, 23.253], [2.048, 7.247, 22.151], [9.886, 8.995, 23.255], [9.571, 1.562, 12.513], [9.722, 4.086, 19.811], [3.839, 1.778, 19.03], [5.95, 4.062, 18.104], [5.929, 7.25, 23.632], [5.099, 3.236, 16.461], [8.741, 0.247, 23.681], [5.705, 2.31, 19.412], [3.161, 1.997, 21.869], [7.921, 4.924, 18.693], [1.967, 4.103, 19.703], [3.097, 6.82, 17.623], [0.681, 7.25, 23.626], [8.74, 3.748, 23.68], [4.633, 8.996, 23.256], [7.297, 7.247, 22.158], [6.388, 6.449, 19.11], [0.634, 5.503, 21.668], [6.742, 8.272, 14.559], [8.409, 1.997, 21.869], [8.516, 0.956, 16.374], [7.291, 0.92, 19.388], [9.369, 10.183, 15.041], [2.048, 3.747, 22.152], [10.924, 5.634, 19.6], [8.74, 7.246, 23.682], [5.929, 0.249, 23.63], [8.41, 5.498, 21.868], [2.045, 10.423, 19.927], [2.761, 8.618, 18.849], [8.411, 8.996, 21.869], [5.929, 3.749, 23.632], [4.633, 5.497, 23.258], [11.282, 9.071, 18.308], [8.159, 8.978, 16.324], [4.634, 1.996, 23.258], [2.234, 5.521, 16.298], [7.35, 3.478, 20.107], [0.634, 9.002, 21.669], [5.883, 5.502, 21.674], [8.259, 6.969, 14.849], [0.68, 3.748, 23.624], [3.488, 3.748, 23.68], [8.454, 6.205, 12.425], [3.76, 4.368, 15.122], [9.081, 2.127, 19.697], [3.404, 1.975, 16.358], [7.298, 0.246, 22.158], [8.358, 5.409, 16.801], [9.192, 6.573, 18.96], [10.41, 9.326, 13.274], [3.489, 0.247, 23.68], [2.34, 2.653, 18.222], [0.634, 2.002, 21.667], [3.162, 8.998, 21.865], [3.262, 9.778, 15.141], [9.885, 5.497, 23.254], [7.297, 3.748, 22.158], [5.882, 2.002, 21.674], [9.815, 2.652, 16.28], [5.745, 6.185, 14.5], [3.488, 7.247, 23.679], [7.01, 10.42, 17.46], [3.161, 5.498, 21.867], [4.587, 7.809, 19.554], [1.661, 8.464, 14.245], [2.323, 1.89, 14.541], [1.228, 3.487, 16.417], [4.126, 5.503, 19.416], [7.872, 9.765, 13.759], [2.141, 0.342, 12.882], [3.179, 6.712, 14.704], [9.046, 8.529, 10.018], [5.571, 9.485, 15.907], [10.736, 8.914, 15.806], [2.416, 8.027, 12.43], [5.861, 1.542, 17.333], [4.182, 9.622, 16.16], [9.202, 3.663, 14.755], [11.211, 6.552, 15.222], [9.574, 7.093, 16.661], [11.106, 1.471, 18.299], [3.742, 9.568, 17.439], [5.904, 7.766, 19.074], [7.662, 4.857, 13.94], [6.022, 8.113, 12.752], [6.552, 8.821, 18.588], [10.855, 1.145, 15.234], [9.056, 10.07, 11.555], [9.727, 0.214, 19.894]]}, "run_times": ["melt and quench of 2 cells with the learned potential PET-MAD, 64 runs (170 atoms): 2,174 to 5,826 s each on 4 vCPUs (AMD EPYC, Intel Xeon).", "r²SCAN relaxation, 128 runs (170 atoms): 224 to 2,794 s each on 16 vCPUs (AMD EPYC, Intel Xeon).", "HSE06 single point, 4 runs (170 atoms): 547 to 1,471 s each on 16 vCPUs (AMD EPYC, Intel Xeon)."]}